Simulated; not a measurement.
{"formula": "Na3GdCl6", "space_group": "R3", "property": "refractive index and optical absorption", "method": {"name": "r²SCAN+rVV10 by independent particles, moved to HSE06's gap, without excitons, local fields, phonons or spin–orbit coupling", "program": "dft", "known_error": "We have no test on magnets, and in our tests on 54 other crystals with direct gaps over 1.2 eV, it missed the refractive index measured below the gap by 3% on average."}, "notes": ["In a magnet one shift for all transitions is crude, and those within an ion's own shell, which colour many such crystals, are missing. r²SCAN+rVV10 misplaces the f levels of Gd, so the transitions from or to them are unreliable.", "The onsets rest on HSE06's gap, which is too narrow in such halides, and leave out excitons, which lower a real edge and so take back part of that error. In our tests on five, that gap lay from 1.5 eV under the measured edge of absorption to 0.3 above it.", "The remaining notes are on the crystal's structure and ground state.", "The gap of a halide in r²SCAN+rVV10 is typically 25 to 35% too narrow, by our tests.", "r²SCAN+rVV10 can choose the wrong magnetic order, or give one to a crystal that really has none."], "caution": "The crystal's structure or ground state is in some doubt; see the notes after the results.", "structure": {"cell": {"a": 6.912, "c": 18.623}, "sites": [["Na", "3a", 0, 0, 0], ["Na", "3a", 0, 0, 0.199], ["Na", "3a", 0, 0, 0.4947], ["Gd", "3a", 0, 0, 0.6926], ["Cl", "9b", 0.0314, 0.3454, 0.7657], ["Cl", "9b", 0.0336, 0.6683, 0.2676]], "relaxed_in": "r²SCAN+rVV10", "starting_structure": "a guess, made by putting other elements into another crystal's structure, and relaxing or resizing it with learned potentials"}, "values": {"refractive_index_at_long_wavelengths": 1.6, "electronic_permittivity": 2.56, "refractive_index_at_589_nm": 1.62, "birefringence_at_long_wavelengths": 0.002, "birefringence_at_589_nm": 0.002, "abbe_number": 56, "onset_of_direct_absorption_at_1_per_μm_eV": 6.64, "onset_above_band_gap_eV": 0.17, "onset_of_direct_absorption_at_10_per_μm_eV": 6.75, "direct_absorption_at_589_nm_per_μm": 0, "efficiency_of_an_ideal_solar_cell_0.5_μm_thick_by_direct_absorption_percent": 0.0}, "ground_state": {"method": "r²SCAN+rVV10", "program": "dft", "energy_above_hull_meV_per_atom": 15, "magnetic_order": "ferromagnetic", "kind_of_order_is_decided_in_this_method": false}, "notes_on_the_results": {"notes": ["Every transition is moved up by 2.15 eV, which makes the least direct gap 6.59 eV, as in HSE06. The band gap in HSE06 is 6.47 eV, and without phonons nothing is absorbed between the two.", "The transition across r²SCAN+rVV10's least direct gap, at Γ, is forbidden or nearly so: its Kane energy 2|p|²/m is under 0.01 eV. The first transition at that point whose mean Kane energy is 1 eV or more lies 1.30 eV higher.", "Up to 14 eV, the mean ε₂, smoothed by 0.1 eV, has 5 peaks, of which the lowest in energy and the most prominent are 0.41 at 6.8 eV, 2.4 at 8.3 eV, 2.9 at 9.1 eV and 3.7 at 11.3 eV.", "The remaining notes are on the crystal's structure and ground state.", "The magnetic order is undecided, since the lowest states are too close to rank with confidence."]}, "run_times": {"this_property": ["HSE06 single point with band energies (10 atoms, 25 k-points, bands at 4 k-points, spin-polarised): 26 s on 16 vCPUs (AMD EPYC).", "r²SCAN+rVV10 single point with independent-particle optics (10 atoms, 200 k-points, 106 bands, k·p interpolation between the k-points, spin-polarised): 30 s on 16 vCPUs (AMD EPYC).", "r²SCAN+rVV10 single point with independent-particle optics (10 atoms, 200 k-points, 1 k-point for the optics, 36 empty bands, spin-polarised): 93 s on 16 vCPUs (Intel Xeon).", "Together these used 40 vCPU-minutes."]}}